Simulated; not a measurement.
{"formula": "C10H20I2N2O2Si2", "space_group": "P2_1/c", "property": "electric field gradients and quadrupole couplings", "method": {"name": "r²SCAN+rVV10", "program": "dft", "known_error": "In our tests on 74 crystals, 83 quadrupole couplings of various elements lay typically 10% from the measured ones, and within 25% four times in five, though small ones can be far off."}, "notes": ["The gradients are for atoms at rest. Vzz is the tensor's principal value of largest size. A coupling is the size of eQVzz/h, for the isotope's tabulated quadrupole moment Q (Stone, IAEA, INDC(NDS)-0833, 2021). A site's number counts its element's sites in the structure's order.", "Spin–orbit coupling is left out, which can move the gradients at and beside I. In our tests it moved some heavy elements' by next to nothing, and Bi's in Bi₂Se₃ by over half.", "Our tests had no ²H, and no ¹⁴N in a molecule. Where water or a CH₃, NH₃ or NH₄ group turns, a measured coupling is an average, and can be far smaller.", "The remaining notes are on the crystal's structure and ground state.", "In a crystal of molecules, the gap in r²SCAN+rVV10 was typically 35 to 45% narrower than by G₀W₀ in our tests.", "With spin–orbit coupling a gap in r²SCAN+rVV10 is usually too narrow, so it needn't be nearer the real one than the gap without."], "structure": {"cell": {"a": 7.23, "b": 9.778, "c": 12.017, "beta": 103.15}, "sites": [["N", "4e", 0.0217, 0.1355, 0.0333], ["H", "4e", 0.0638, 0.7081, 0.8714], ["H", "4e", 0.0255, 0.1517, 0.5109], ["H", "4e", 0.1971, 0.6567, 0.6127], ["H", "4e", 0.2238, 0.2126, 0.3593], ["H", "4e", 0.269, 0.6098, 0.486], ["H", "4e", 0.4007, 0.1577, 0.8799], ["H", "4e", 0.4263, 0.7188, 0.9086], ["H", "4e", 0.4239, 0.0766, 0.5428], ["H", "4e", 0.4595, 0.1707, 0.352], ["H", "4e", 0.425, 0.5743, 0.8193], ["Si", "4e", 0.2949, 0.2186, 0.6762], ["C", "4e", 0.0459, 0.2256, 0.5809], ["C", "4e", 0.1606, 0.5934, 0.5354], ["C", "4e", 0.1657, 0.0531, 0.0687], ["C", "4e", 0.3496, 0.2496, 0.3326], ["C", "4e", 0.4852, 0.1396, 0.6169], ["O", "4e", 0.3173, 0.0998, 0.1335], ["I", "4e", 0.16, 0.5618, 0.2217]], "relaxed_in": "r²SCAN+rVV10", "starting_structure": "a measured one from the Crystallography Open Database"}, "values": {"sites": {"N": {"Vzz_1e21_V_per_m2": -6.65, "asymmetry": 0.22, "isotope": "14N", "quadrupole_coupling_size_MHz": 3.28, "highest_NQR_line_MHz": 2.65}, "H1": {"Vzz_1e21_V_per_m2": 2.72, "asymmetry": 0.09, "isotope": "2H", "quadrupole_coupling_size_MHz": 0.188, "highest_NQR_line_MHz": 0.145}, "H2": {"Vzz_1e21_V_per_m2": 2.64, "asymmetry": 0.09, "isotope": "2H", "quadrupole_coupling_size_MHz": 0.182, "highest_NQR_line_MHz": 0.141}, "H3": {"Vzz_1e21_V_per_m2": 2.52, "asymmetry": 0.07, "isotope": "2H", "quadrupole_coupling_size_MHz": 0.174, "highest_NQR_line_MHz": 0.134}, "H4": {"Vzz_1e21_V_per_m2": 2.81, "asymmetry": 0.02, "isotope": "2H", "quadrupole_coupling_size_MHz": 0.194, "highest_NQR_line_MHz": 0.147}, "H5": {"Vzz_1e21_V_per_m2": 2.57, "asymmetry": 0.08, "isotope": "2H", "quadrupole_coupling_size_MHz": 0.177, "highest_NQR_line_MHz": 0.137}, "H6": {"Vzz_1e21_V_per_m2": 2.9, "asymmetry": 0.03, "isotope": "2H", "quadrupole_coupling_size_MHz": 0.2, "highest_NQR_line_MHz": 0.151}, "H7": {"Vzz_1e21_V_per_m2": 2.89, "asymmetry": 0.02, "isotope": "2H", "quadrupole_coupling_size_MHz": 0.2, "highest_NQR_line_MHz": 0.151}, "H8": {"Vzz_1e21_V_per_m2": 2.87, "asymmetry": 0.01, "isotope": "2H", "quadrupole_coupling_size_MHz": 0.198, "highest_NQR_line_MHz": 0.149}, "H9": {"Vzz_1e21_V_per_m2": 2.78, "asymmetry": 0.02, "isotope": "2H", "quadrupole_coupling_size_MHz": 0.192, "highest_NQR_line_MHz": 0.145}, "H10": {"Vzz_1e21_V_per_m2": 2.85, "asymmetry": 0.02, "isotope": "2H", "quadrupole_coupling_size_MHz": 0.197, "highest_NQR_line_MHz": 0.149}, "Si": {"Vzz_1e21_V_per_m2": 11.6, "asymmetry": 0.18}, "C1": {"Vzz_1e21_V_per_m2": 4.34, "asymmetry": 0.27}, "C2": {"Vzz_1e21_V_per_m2": 3.1, "asymmetry": 0.47}, "C3": {"Vzz_1e21_V_per_m2": 3.15, "asymmetry": 0.7}, "C4": {"Vzz_1e21_V_per_m2": -0.43, "asymmetry": 0.29}, "C5": {"Vzz_1e21_V_per_m2": -0.53, "asymmetry": 0.09}, "O": {"Vzz_1e21_V_per_m2": 12.0, "asymmetry": 0.43, "isotope": "17O", "quadrupole_coupling_size_MHz": 7.45, "highest_NQR_line_MHz": 2.16}, "I": {"Vzz_1e21_V_per_m2": 19.0, "asymmetry": 0.28, "Vzz_axis": "towards a neighbouring Si", "isotope": "127I", "quadrupole_coupling_size_MHz": 317, "highest_NQR_line_MHz": 93.5}}}, "ground_state": {"method": "r²SCAN+rVV10", "program": "dft", "energy_above_hull_meV_per_atom": 227, "magnetic_order": "none"}, "notes_on_the_results": {"notes": ["By Löwdin's projections, I's p orbital along the axis of Vzz holds 1.75 electrons, and the two across it 1.93 each on average. These counts move charge from anions to cations, so they compare only between sites with like neighbours, and to about 0.03 electron. In our tests an imbalance of under 0.2 electron followed the gradient poorly."]}, "run_times": {"this_property": ["r²SCAN+rVV10 single point with electric field gradients (76 atoms, 54 k-points): 55 s on 16 vCPUs (Intel Xeon).", "r²SCAN+rVV10 single point (76 atoms, 54 k-points): 26 s on 16 vCPUs (AMD EPYC).", "Together these used 22 vCPU-minutes."]}}